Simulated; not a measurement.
{"formula": "BiGaTe", "space_group": "Cm", "property": "refractive index and optical absorption", "method": {"name": "r²SCAN+rVV10 by independent particles, moved to HSE06's gap, without excitons, local fields, phonons or spin–orbit coupling", "program": "dft", "known_error": "In our test on PbTe, whose gap spin–orbit coupling nearly closes, this method falsely made it a solar cell of 28% efficiency."}, "notes": ["Local fields would lower the index and the absorption most for light polarised perpendicular to its layers. In our tests on four layered semiconductors, that index less the one within the layers was 0.2 to 0.6 too high, so a large birefringence may be half the real one, and a small one many times too small or of the wrong sign. If p, d or f levels of Bi and Te form a band edge, spin–orbit coupling mixes them, which can brighten a weak or forbidden transition, though not one that parity forbids, and can shrink the spread between polarisations.", "The onsets share the error of HSE06's gap. In our tests on 56 compounds of Tl, Pb or Bi, HSE06 without spin–orbit coupling missed the measured gap by 0.5 eV on average, and was usually too wide.", "Coordinates of k are in the reciprocal axes of the conventional cell.", "The remaining notes are on the crystal's structure and ground state.", "The ground state's two gaps alone don't show whether spin–orbit coupling has inverted the bands.", "Without spin–orbit coupling, the gap in r²SCAN+rVV10 of a compound of Pb, Bi or Po can be far wider than the real one, as it is in PbTe and Bi₂Te₃.", "With spin–orbit coupling a gap in r²SCAN+rVV10 is usually too narrow, unless the bands are inverted, so it needn't be nearer the real one than the gap without."], "caution": "Some of these results are doubtful; see the notes after them.", "values": {"refractive_index_at_long_wavelengths": 3.22, "electronic_permittivity": 10.4, "refractive_index_at_589_nm": 4.0, "refractive_index_at_589_nm_by_polarisation": {"at 8° from c": 3.82, "along b": 3.88, "nearly perpendicular to the bc plane": 4.3}, "birefringence_at_long_wavelengths": 0.239, "birefringence_at_589_nm": 0.48, "abbe_number": null, "onset_of_direct_absorption_at_1_per_μm_eV": 1.64, "onset_above_band_gap_eV": 0.14, "onset_of_direct_absorption_at_10_per_μm_eV": 2.21, "direct_absorption_at_589_nm_per_μm": 6.5, "efficiency_of_an_ideal_solar_cell_0.5_μm_thick_by_direct_absorption_percent": 27.0}, "structure": {"cell": {"a": 16.307, "b": 4.151, "c": 6.856, "beta": 115.49}, "sites": [["Bi", "2a", 0, 0, 0], ["Bi", "2a", 0.4931, 0, 0.678], ["Ga", "2a", 0.1836, 0, 0.2512], ["Ga", "2a", 0.674, 0, 0.7872], ["Te", "2a", 0.2502, 0, 0.6809], ["Te", "2a", 0.7798, 0, 0.2101]], "relaxed_in": "r²SCAN+rVV10", "starting_structure": "a calculated one from the Alexandria database"}, "ground_state": {"method": "r²SCAN+rVV10", "program": "dft", "energy_above_hull_meV_per_atom": 52, "magnetic_order": "none"}, "notes_on_the_results": {"notes": ["Spin–orbit coupling takes much of HSE06's gap, so this spectrum, which lacks it, may be far from the real one.", "Every transition is moved up by 0.31 eV, which makes the least direct gap 1.56 eV, as in HSE06. The band gap in HSE06 is 1.50 eV, and without phonons nothing is absorbed between the two.", "The transition across r²SCAN+rVV10's least direct gap, at a point near k = (0.45, 0, −0.48), is weak: its Kane energy 2|p|²/m is 0.54 eV, as a mean over polarisations. The first transition at that point whose mean Kane energy is 1 eV or more lies 0.11 eV higher.", "Some polarisation reaches 1 per μm at 1.62 eV, and at 2.03 eV all of them do, a spread of 0.40 eV. The first polarisation lies along b and the last at 24° from a, 90° apart.", "Up to 9 eV, the mean ε₂, smoothed by 0.1 eV, has a peak of 17 at 3.7 eV.", "Light of 589 nm lies above the direct gap, so the index there is the real part of a complex one, which we haven't tested and which can change fast with the wavelength. The mean index rises by 0.3808 from 656 to 486 nm, for an Abbe number of 7.9, which doesn't count, since the crystal absorbs at or near those wavelengths.", "Sunlight (AM1.5G) offers 29.1 mA/cm² above the band gap of 1.50 eV, of which a film 500 nm thick on a mirror, with no reflection at its front, absorbs 24.6 by direct transitions. With only the radiative loss of a perfect absorber with that gap, a film's efficiency would be 27.0%.", "Spin–orbit coupling, which is left out, narrows the least direct gap by 0.80 eV, and may move the onsets by as much. The absorption at 589 nm could then be much stronger. A solar cell's efficiency could be far from this one."]}, "run_times": {"this_property": ["HSE06 single point with band energies (6 atoms, 80 k-points, bands at 7 k-points): 24 s on 16 vCPUs (AMD EPYC).", "r²SCAN+rVV10 single point with independent-particle optics (6 atoms, 80 k-points, 81 bands, k·p interpolation between the k-points): 47 s on 4 vCPUs (AMD EPYC).", "r²SCAN+rVV10 single point with independent-particle optics (6 atoms, 80 k-points, 1 k-point for the optics, 11 empty bands): 37 s on 4 vCPUs (AMD EPYC).", "Together these used 12 vCPU-minutes."]}}